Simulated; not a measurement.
{"series": "XPS lines: Interstitial F, in a stack of monoclinic ZrO₂(010) between TiN(001) electrodes with 5.5 more O per nm², by its depth", "what_changes": "its depth. The atom with the hole differs too, as each member says", "about": "These values are gathered from the members' own records, and the series may have further members that aren't given here. A pair of members is compared in the methods that have both. The methods disagree on it if two put it in opposite orders, each by more than any stated margin, and it's otherwise too close to tell if one is within that margin. Signs are counted likewise. A percentage is null where the mean size is within the margin. Agreement between methods doesn't show that they're right.", "quantities": [{"quantity": "the added atom's F 1s binding energy from the Fermi level, in eV", "methods_and_checks": ["XPS binding energies by ΔSCF in VASP 6.6.1, with plane waves to 420 eV and PAW potentials, in the meta-GGA r²SCAN, the meta-GGA LAK and the GGA PBEsol, each self-consistent. A binding energy is the total energy with one core electron taken from one atom, less the ground state's, with the atoms held. The valence electrons relax about the hole. The hole is spherical and has no spin, and the other core electrons are frozen, so there are no multiplets, spin–orbit splittings, satellites or widths. The structures were relaxed beforehand in our DFT code's r²SCAN. The runs have the one k-point (¼, ¼, 0), 0.2 eV of Gaussian smearing and no spin. The electron goes to the Fermi level, so the cell stays neutral. The hole's periodic images are removed by this study's own model of a Gaussian charge between grounded plates, with the oxide's calculated optical permittivity. The metal's electrons screen the hole, partly on its own atom, whose gain is counted in the bands within about 1 eV of the Fermi level. Holes are made only in the metal and within about 5.5 Å of it, since in so small a cell a further one and its images can pull the oxide's conduction band down to the Fermi level. The defect has the lowest form that a search found near its site, from starts that were built by rule or proposed by learned potentials. It's named as it was built, and its bonds show what it became. Only a few of the added and near atoms have a hole. Most near ones were picked for a bond to an added atom or for the largest change of their potential in our DFT code, so they aren't typical. The Fermi level sets its charge. Its own images are removed by that model too, with the static permittivity and a charge that is fitted to the far atoms' levels. Each binding energy is calculated as a difference from the same line in a gas, and put on an absolute scale by the measured F 1s at 694.23 eV in HF (as given in Huang, J. Chem. Theory Comput., 20, 7990, 2024). A shift uses no measured value. Against measurements, this study's HSE06 values (r²SCAN's at metals) were off on average by 0.32 eV (28.4%) in 55 shifts of atoms at interfaces or defects (with the right sign in 50 of the 51 of 0.3 eV or more), 0.33 eV (12.1%) in 16 shifts between layers (with the right sign in 16 of the 16 of 0.3 eV or more) and 0.42 eV (42% of a typical shift of 1 eV) in 38 lines counted from another element's or from a metal's Fermi level. Our marks are 25% with nine right signs in ten for each of the first two groups, and 0.5 eV for the third. By those, the first misses. Without GeO₂'s values, whose miss led us to change Ge's PAW file, the first group was 0.29 eV (26.6%) off, and the first misses. 49 more measured values have no calculated one. A measured peak's assignment to a bonding is itself often inferred, and some were measured on another shell, as Ga's and Ge's 3d. As a test of the frozen core, HSE06's shifts between gas molecules were set against all-electron ΔSCF in PySCF: F 1s was, on average over 9 shifts, 0.05 eV (3%) off, mostly too large. Each value is one atom's, in one small model, and atoms of one bonding differ by a few tenths of an eV in a glass. The core is frozen but for the hole."], "members": [{"member": "interstitial F, 2.4 Å into the electrode from the electrode's outer plane at interface 1: F301, added, with bonds to five Ti", "note": "With the defect, N88 lies 2.1 Å from its own site in the clean stack; the added F301 has taken the site of N88; 11 bonds beyond the defect's own atoms have formed or broken, so the changes include a rearrangement of the stack.", "r²SCAN": 685.96, "LAK": 686.16, "PBEsol": 685.72}, {"member": "interstitial F, 2.1 Å into the monoclinic ZrO₂(010) from the electrode's outer plane at interface 1: F301, added, with bonds to one Ti and one Zr", "note": "With the defect, 8 bonds beyond the defect's own atoms have formed or broken, so the changes include a rearrangement of the stack.", "r²SCAN": 684.26, "LAK": 684.41, "PBEsol": 684.18}], "agreement": {"margin": 0.1, "all methods": {"on_each_member's_sign": {"agree": 2, "disagree": 0}, "on_each_pair's_order": {"agree": 1, "disagree": 0}}, "LAK against r²SCAN": {"on_each_member's_sign": {"agree": 2, "disagree": 0}, "on_each_pair's_order": {"agree": 1, "disagree": 0}, "mean_difference": 0.175, "mean_absolute_difference_as_percent_of_the_mean_size": 0.0, "mean_absolute_difference_in_changes_between_members_as_percent_of_their_mean_size": 2.9}, "PBEsol against r²SCAN": {"on_each_member's_sign": {"agree": 2, "disagree": 0}, "on_each_pair's_order": {"agree": 1, "disagree": 0}, "mean_difference": -0.16, "mean_absolute_difference_as_percent_of_the_mean_size": 0.0, "mean_absolute_difference_in_changes_between_members_as_percent_of_their_mean_size": 9.4}}}, {"quantity": "the change that the defect makes in an atom's Ti 2p binding energy, in eV", "methods_and_checks": ["XPS binding energies by ΔSCF in VASP 6.6.1, with plane waves to 420 eV and PAW potentials, in the meta-GGA r²SCAN, the meta-GGA LAK and the GGA PBEsol, each self-consistent. A binding energy is the total energy with one core electron taken from one atom, less the ground state's, with the atoms held. The valence electrons relax about the hole. The hole is spherical and has no spin, and the other core electrons are frozen, so there are no multiplets, spin–orbit splittings, satellites or widths. The structures were relaxed beforehand in our DFT code's r²SCAN. The runs have the one k-point (¼, ¼, 0), 0.2 eV of Gaussian smearing and no spin. The electron goes to the Fermi level, so the cell stays neutral. The hole's periodic images are removed by this study's own model of a Gaussian charge between grounded plates, with the oxide's calculated optical permittivity. The metal's electrons screen the hole, partly on its own atom, whose gain is counted in the bands within about 1 eV of the Fermi level. Holes are made only in the metal and within about 5.5 Å of it, since in so small a cell a further one and its images can pull the oxide's conduction band down to the Fermi level. The defect has the lowest form that a search found near its site, from starts that were built by rule or proposed by learned potentials. It's named as it was built, and its bonds show what it became. Only a few of the added and near atoms have a hole. Most near ones were picked for a bond to an added atom or for the largest change of their potential in our DFT code, so they aren't typical. The Fermi level sets its charge. Its own images are removed by that model too, with the static permittivity and a charge that is fitted to the far atoms' levels. Each binding energy is calculated as a difference from the same line in a gas, and put on an absolute scale by the measured Ti 2p₃/₂ at 465.4 eV in TiCl₄ (as given in Kahk, Faraday Discuss., 236, 364, 2022). A shift uses no measured value. Against measurements, this study's HSE06 values (r²SCAN's at metals) were off on average by 0.32 eV (28.4%) in 55 shifts of atoms at interfaces or defects (with the right sign in 50 of the 51 of 0.3 eV or more), 0.33 eV (12.1%) in 16 shifts between layers (with the right sign in 16 of the 16 of 0.3 eV or more) and 0.42 eV (42% of a typical shift of 1 eV) in 38 lines counted from another element's or from a metal's Fermi level. Our marks are 25% with nine right signs in ten for each of the first two groups, and 0.5 eV for the third. By those, the first misses. Without GeO₂'s values, whose miss led us to change Ge's PAW file, the first group was 0.29 eV (26.6%) off, and the first misses. 49 more measured values have no calculated one. A measured peak's assignment to a bonding is itself often inferred, and some were measured on another shell, as Ga's and Ge's 3d. As a test of the frozen core, HSE06's shifts between gas molecules were set against all-electron ΔSCF in PySCF: Ti 2p was, in one shift, 0.29 eV (7%) too large. Each value is one atom's, in one small model, and atoms of one bonding differ by a few tenths of an eV in a glass. The core is frozen but for the hole."], "members": [{"member": "interstitial F, 2.4 Å into the electrode from the electrode's outer plane at interface 1: Ti92, bonded to the added F, with bonds to five N and one F", "note": "With the defect, N88 lies 2.1 Å from its own site in the clean stack; the added F301 has taken the site of N88; 11 bonds beyond the defect's own atoms have formed or broken, so the changes include a rearrangement of the stack.", "r²SCAN": -0.22, "LAK": -0.24, "PBEsol": -0.21}, {"member": "interstitial F, 2.1 Å into the monoclinic ZrO₂(010) from the electrode's outer plane at interface 1: Ti115, bonded to the added F, with bonds to five N, one F and one O", "note": "With the defect, 8 bonds beyond the defect's own atoms have formed or broken, so the changes include a rearrangement of the stack.", "r²SCAN": 0.24, "LAK": 0.23, "PBEsol": 0.28}], "agreement": {"margin": 0.1, "all methods": {"on_each_member's_sign": {"agree": 2, "disagree": 0}, "on_each_pair's_order": {"agree": 1, "disagree": 0}}, "LAK against r²SCAN": {"on_each_member's_sign": {"agree": 2, "disagree": 0}, "on_each_pair's_order": {"agree": 1, "disagree": 0}, "mean_difference": -0.015, "mean_absolute_difference_as_percent_of_the_mean_size": 6.5, "mean_absolute_difference_in_changes_between_members_as_percent_of_their_mean_size": 2.2}, "PBEsol against r²SCAN": {"on_each_member's_sign": {"agree": 2, "disagree": 0}, "on_each_pair's_order": {"agree": 1, "disagree": 0}, "mean_difference": 0.025, "mean_absolute_difference_as_percent_of_the_mean_size": 10.9, "mean_absolute_difference_in_changes_between_members_as_percent_of_their_mean_size": 6.5}}}]}